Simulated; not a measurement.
{"formula": "Tl5FeBr8", "space_group": "I-4", "property": "magnetic ordering temperature, exchange couplings and magnons", "method": {"name": "r²SCAN+U+rVV10 (U = 2.5 eV on Fe) fit to collinear orders' energies, with a classical Monte Carlo", "program": "The DFT code and UppASD 6.0.2", "known_error": "On oxides and fluorides with a U it was mostly too low, and came within a quarter of the measured ordering temperature for 7 of 9 in our first test but only 1 of 11 in a second, where it gave 0.1 to 2 times the measured one, and it was far too high for a ferromagnetic iodide."}, "notes": ["The couplings are from the energies of collinear orders, with the relaxed crystal held. 6 runs were made, in cells of up to 28 atoms. The k-meshes have 16 to 18 points.", "The Curie–Weiss temperature is much rougher than an ordering temperature, and can have the wrong sign where couplings compete.", "A coupling's neighbours are the number of such pairs that an atom of its first site has, on average.", "With the same couplings, quantum spins S would have mean-field and Curie–Weiss temperatures (S + 1)/S times as large as these classical ones.", "With a U the couplings and magnons may still be too strong. Classical spins order too low, which can hide that in the temperature.", "The values leave out spin–orbit coupling.", "The remaining notes are on the crystal's structure and ground state.", "In our tests on five chlorides and bromides, the gap in r²SCAN with a U was up to 1.5 eV too narrow.", "r²SCAN+U+rVV10 can choose the wrong magnetic order, or give one to a crystal that really has none."], "caution": "Some of these results are doubtful; see the notes after them.", "structure": {"cell": {"a": 11.368, "c": 8.699}, "sites": [["Tl", "2a", 0, 0, 0], ["Tl", "8g", 0.2296, 0.2509, 0.8708], ["Fe", "2c", 0, 0.5, 0.25], ["Br", "8g", 0.0283, 0.6783, 0.3865], ["Br", "8g", 0.0403, 0.7477, 0.8586]], "relaxed_in": "r²SCAN+U+rVV10 (U = 2.5 eV on Fe)", "starting_structure": "a calculated one from the Alexandria database"}, "values": {"neel_temperature_K": 18, "mean_field_temperature_K": 23, "curie_weiss_temperature_K": -23, "model_keeps_the_order": true, "magnon_bandwidth_meV": 2.4, "mean_spins_with_what_they_induce_μB": {"Fe": 5.0}, "chief_couplings": [{"pair": "Fe–Fe", "distance_Å": 9.14, "neighbours": 8, "spins": "opposed", "J_meV": -0.75}]}, "ground_state": {"method": "r²SCAN+U+rVV10", "program": "dft", "energy_above_hull_meV_per_atom": 141, "magnetic_order": "antiferromagnetic"}, "notes_on_the_results": {"notes": ["They are fitted to E = −Σ J e·e over pairs of unit vectors, so a positive J favours parallel spins. There are 2 couplings, out to 9.1 Å, which take in those of longer bonds. Of the couplings, 1 is too small to tell from none, and taken as none. The fit misses the energies by 0.14 meV per spin, where those energies span 6.1 meV per spin. So large a misfit could hide weak couplings that matter, so the results are rough.", "All of one atom's couplings add up to: Fe +6.03 meV. In such a sum each counts as positive where it favours this order. In the model, parallel spins lie 6.0 meV per spin above this order, with the structure held.", "In the model this order is stable against every small turn, so no spiral, canting or other order lies lower.", "The order's stiffness depends on distant couplings, which stand in for all longer ones, so the Monte Carlo's figure is rough.", "The magnons are from linear spin-wave theory without anisotropy, and long waves travel at 2.1 km/s in the fastest direction and 1.6 in the slowest. But the long waves depend too much on distant couplings for that to be given as a value."]}, "run_times": {"this_property": ["r²SCAN+U+rVV10 single point, 6 runs (28 atoms, spin-polarised): from 20 s (16 k-points) to 42 s (18 k-points) on 16 vCPUs (Intel Xeon), summing to 3.1 min.", "UppASD, classical Heisenberg Monte Carlo temperature scan with the model's ground state and spin waves (2 spins and 8 couplings per cell, supercells of some thousands of spins): 16 s on 16 vCPUs (AMD EPYC).", "Together these used 53 vCPU-minutes."]}}